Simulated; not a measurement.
{"formula": "NaClO4", "space_group": "Cmcm", "property": "lattice thermal conductivity", "of": {"temperature_K": 300}, "method": {"name": "the phonons' Boltzmann equation with three-phonon, four-phonon and isotope scattering, and wave-like tunnelling between branches, on forces from r²SCAN", "program": "The DFT code, phono3py 4.13 and FourPhonon 1.3, with our own scripts for the force constants", "known_error": "In our tests near 300 K, some in PBEsol, crystals that were too anharmonic for this method or had imaginary modes came out at 0.3 to 4 times the measured value."}, "notes": ["An element's sites are numbered in the order in which the structure lists them.", "Wavevectors q are in the reciprocal axes of the conventional cell.", "The remaining notes are on the crystal's structure and ground state.", "The gap in r²SCAN is typically 20 to 30% too narrow, by our tests."], "caution": "Some of these results are doubtful; see the notes after them.", "structure": {"cell": {"a": 7.051, "b": 6.375, "c": 7.044}, "sites": [["Na", "4c", 0, 0.1571, 0.25], ["Cl", "4c", 0, 0.6605, 0.25], ["O", "8f", 0, 0.2057, 0.5842], ["O", "8g", 0.1664, 0.5274, 0.25]], "relaxed_in": "r²SCAN", "starting_structure": "a measured one from the Crystallography Open Database"}, "values": {"conductivity_W_per_m_K": null}, "ground_state": {"method": "r²SCAN", "program": "dft", "energy_above_hull_meV_per_atom": 66, "magnetic_order": "none"}, "notes_on_the_results": {"notes": ["The conductivity isn't settled, since the calculation gives its phonons a mean width of 30.1% of their frequencies, counting none as over 100%, which is too wide for the method, whose limit is 8%. That width may be the method's error, since the crystal has stiff bonds, with phonons up to 1204 cm⁻¹, and where such bonds swing, as in a molecular ion, this method can overstate four-phonon scattering. Without four-phonon scattering, whose calculated rates are unsure once they are so high, the mean width would be 3.8%. The fitted force constants give no imaginary phonon.", "The solution itself came to 1.02 W/(m K), as a mean over directions. That and the figures below may be far off, and count as no values. In our tests, crystals that were too anharmonic mostly came out at 0.4 to 0.9 times their measured conductivities, but CuI at 4 times. The force constants were fitted to the forces in 118 randomly displaced supercells, with Born charges found by perturbation theory with r²SCAN.", "By direction, the solution came to 1.09 W/(m K) along a, 1.02 along b and 0.96 along c.", "The heat capacity is 2.13 MJ/(m³ K). In displacements as large as classical thermal motion's, the cubic forces are 14% of the harmonic ones. The strongest bonds set that figure, which says little of a loosely held atom. Over all the modes, most of which carry little heat, the phonons' widths are on average 30.1% of their frequencies, and would be 3.8% without four-phonon scattering. Four-phonon collisions make 38% of the scattering of those that carry the heat.", "Half of the heat is carried by phonons below 43 cm⁻¹, and nine tenths below 108, in a spectrum that reaches 1204 and whose widest gap runs from 658 to 965. Half is carried by free paths of over 4.8 nm, in modes that hold 0.89% of the heat capacity. Half is carried by phonons that are faster than 2.4 km/s, and half by those that live longer than 1.9 ps. These medians follow whichever modes still carry the heat, so more scattering can raise them.", "By frequency, in steps of 20 cm⁻¹ from zero, the shares of the heat are 12, 34, 29, 12, 3, 3, 1, 1 and 2%, with 5% above 180. By branch, counted from the lowest at each wavevector, the first 6 carry 29, 27, 20, 11, 1 and 1%, and the other 30 together 12%.", "These are the 8 modes with the largest shares of the heat on this mesh of 686 wavevectors, each with its number of equivalent wavevectors, its frequency, speed and lifetime, and their joint share: branch 2 at q = (1/7, 0, 0), ×2, 18 cm⁻¹, 2.6 km/s, 16 ps, 3.0%; branch 3 at q = (1/7, 0, 0), ×2, 31 cm⁻¹, 4.5 km/s, 4.5 ps, 2.5%; branch 3 at q = (1/7, 1/7, 0), ×4, 44 cm⁻¹, 4.2 km/s, 2.8 ps, 2.5%; branch 4 at q = (0, 1/7, 1/7), ×4, 43 cm⁻¹, 4.1 km/s, 2.8 ps, 2.4%; branch 2 at q = (0, 1/7, 0), ×2, 19 cm⁻¹, 2.5 km/s, 12 ps, 2.3%; branch 2 at q = (0, 0, 1/7), ×2, 15 cm⁻¹, 2.2 km/s, 15 ps, 2.1%; branch 1 at q = (0, 1/7, 1/7), ×4, 20 cm⁻¹, 2.4 km/s, 7.1 ps, 2.1%; branch 1 at q = (1/7, 1/7, 0), ×4, 20 cm⁻¹, 2.2 km/s, 8.0 ps, 2.0%. The modes nearest Γ also stand for the longer waves that the mesh misses, so their shares, and those of the lowest frequencies, depend on the mesh. The four-phonon rates are sampled at random, so the lifetime and share of a mode that is scattered mostly that way can be far off.", "It would be 74% higher without four-phonon scattering, the same with one isotope of each element, and the same by relaxation times. Tunnelling between modes gives 54% of it, or 0.55 W/(m K), which is left out of the shares of the heat above. Our own correction for the longest sound waves, which phono3py's mesh samples poorly, gives 7% of the conductivity. In grains of 100 nm, whose walls scatter every phonon, it is 0.98 W/(m K), or 96% as much. That includes 0.55 W/(m K) of tunnelling, which was calculated again with the walls' scattering added to the modes' widths. Of the heat in those grains, tunnelling aside, half is carried below 44 cm⁻¹ and nine tenths below 112, and the lowest three branches carry 74%. With tunnelling, the conductivity within such a grain is 1.04 W/(m K) along a, 0.98 along b and 0.92 along c. Tunnelling isn't calculated again for the mean values without four-phonon scattering and with one isotope of each element, but is held at 0.55 W/(m K).", "By the fitted force constants, the lowest optical mode at Γ is 34 cm⁻¹, moving the atoms mostly along a, with 55% of its kinetic energy on O (35% on O1 and 20% on O2), 29% on Cl and 15% on Na; and the lowest mode of the waves that double the cell, at q = (0, 0, 1/2), is 25 cm⁻¹, moving the atoms mostly along a, with 53% of its kinetic energy on O (30% on O1 and 24% on O2), 29% on Cl and 18% on Na. Under 40 cm⁻¹ the fit can be off by tens of cm⁻¹, and can hide a weak instability. A mode can be low because its atoms are heavy, so these shares needn't show which atom is held most loosely.", "At 300 K its phonons are strongly damped. Heat then also shifts their frequencies, which is left out, and can change the value by a third or more. The widths and the four-phonon share may be too high, and the conductivity too low, since the crystal has stiff bonds, with phonons up to 1204 cm⁻¹, and where such bonds swing, as in a molecular ion, this method can overstate four-phonon scattering.", "A separate calculation of its harmonic spectrum, by frozen waves, found no imaginary mode at its own wavevectors."]}, "run_times": {"this_property": ["Drawing of randomly displaced supercells: 2 s on 4 vCPUs (AMD EPYC).", "r²SCAN single point, 76 runs: from 8 s (36 atoms, 6 k-points) to 22 s (48 atoms, 2×2×2 k-mesh) on 4 vCPUs (AMD EPYC), summing to 18 min.", "r²SCAN single point, 46 runs (60 atoms): from 6 s (6 k-points) to 12 s (2×2×2 k-mesh) on 16 vCPUs, summing to 6.3 min.", "r²SCAN DFPT permittivity and Born charges with their ground state (12 atoms, 72 k-points, further k-points of its own for the field's response): 9 s on 16 vCPUs (AMD EPYC).", "phono3py and FourPhonon, phonon Boltzmann transport with three-phonon scattering and randomly sampled four-phonon processes, after a fit of force constants to given forces (12 atoms, 686 three-phonon q-points): 3.3 min on 16 vCPUs (AMD EPYC).", "Together these used 3.8 vCPU-hours."]}}